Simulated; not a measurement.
{"formula": "SrRh4B4", "space_group": "P4_2/n", "property": "relaxed structure and formation energy", "method": {"name": "r²SCAN", "program": "dft", "known_error": "On alloys and other crystals with few anions or none in our tests, it missed measured formation enthalpies by 0.05 eV per atom and volumes by 1.5% on average. Its competing phases and elements may have used any of our builds. Put on one zero, their energies agreed within 0.13 meV per atom in nine of ten, but about one magnetic run in fifty ended in another state."}, "notes": ["A learned potential took the relaxation's first steps, and DFT finished it. No distortion of lower symmetry was looked for, except any that an order of spins or orbitals brings, so the crystal may be unstable against one.", "The hull is built from a list of measured and predicted phases of these elements, in the same method. Most of those were relaxed by a learned potential and then loosely by DFT, which in a few left the potential's cell as it was.", "In our tests the cohesive energies of 22 transition metals missed by 0.4 eV per atom on average, and a compound carries its elements' errors in proportion.", "The states at the Fermi level are averaged over about 0.1 eV.", "The formation energy is relative to fcc Sr (ferromagnetic in r²SCAN, unlike the real metal; the moments lower that metal by about 8 meV per Sr atom), fcc Rh and α-rhombohedral B.", "Our list of phases has no other structure of this formula, so none was compared."], "structure": {"origin_choice": 2, "cell": {"a": 7.564, "c": 4.002}, "sites": [["Sr", "2a", 0.25, 0.25, 0.25], ["Rh", "8g", 0.0998, 0.6372, 0.1432], ["B", "8g", 0.0405, 0.912, 0.1441]], "relaxed_in": "r²SCAN", "before_relaxation": {"source": "a calculated one from the Alexandria database", "space_group": "P4_2/n", "origin_choice": 2, "cell": {"a": 7.605, "c": 4.036}, "sites": [["Sr", "2a", 0.25, 0.25, 0.25], ["Rh", "8g", 0.0997, 0.6367, 0.1419], ["B", "8g", 0.0417, 0.9131, 0.1424]]}}, "values": {"formation_energy_eV_per_atom": -0.546, "energy_above_hull_meV_per_atom": 8, "cohesive_energy_eV_per_atom": 5.92, "band_gap_eV": 0.0, "states_at_fermi_level_per_eV_per_atom": 0.45, "unenhanced_sommerfeld_coefficient_mJ_per_K2_per_mol_of_atoms": 1.07, "density_g_per_cm3": 7.87, "volume_Å3_per_atom": 12.72, "magnetic_order": "none", "dimensions_of_bonding": 3, "is_polar": false, "nearest_neighbours_Å": {"B–B": 1.86, "Rh–B": 2.13, "Sr–B": 2.97}, "neighbours": {"Sr": "12 B (4 at 2.97, 4 at 3.04 and 4 at 3.49 Å) and 8 Rh (4 at 3.17 and 4 at 3.19 Å)", "Rh": "5 B (3 at 2.13, 1 at 2.14 and 1 at 2.75 Å), 6 Rh (1 at 2.81 and 5 at 2.84 Å) and 2 Sr at 3.17 and 3.19 Å", "B": "1 B at 1.86 Å, 5 Rh (3 at 2.13, 1 at 2.14 and 1 at 2.75 Å) and 3 Sr (1 at 2.97, 1 at 3.04 and 1 at 3.49 Å)"}, "lowest_mixture_of_other_formulas": [{"formula": "Sr3Rh8B6", "space_group": "Fmmm", "share_of_atoms": 0.567, "formation_energy_eV_per_atom": -0.632, "structure_is_from": "the Materials Project"}, {"formula": "RhB", "space_group": "P6_3/mmc", "share_of_atoms": 0.356, "formation_energy_eV_per_atom": -0.435, "structure_is_from": "the Materials Project"}, {"formula": "SrB6", "space_group": "Pm-3m", "share_of_atoms": 0.078, "formation_energy_eV_per_atom": -0.527, "structure_is_from": "the Materials Project"}], "energy_above_that_mixture_meV_per_atom": 8}, "notes_on_the_results": {"notes": ["The relaxed crystal is itself among the listed phases, one from Alexandria.", "No lower state came from starting with parallel spins."]}, "run_times": {"relaxation_and_ground_state": ["The learned potential PET-MAD, first guess at the structure, which DFT may not use (18 atoms): 9 s on 4 vCPUs (Intel Xeon).", "r²SCAN single point, 2 runs (18 atoms): 13 s (160 k-points, light settings) and 18 s (54 k-points, spin-polarised) on 4 vCPUs (AMD EPYC).", "r²SCAN single point, 3 runs (18 atoms): from 8 s (160 k-points, spin-polarised, light settings) to 11 s (400 k-points) on 16 vCPUs (AMD EPYC), summing to 28 s.", "r²SCAN relaxation (18 atoms, 160 k-points, 7 steps): 12 s on 16 vCPUs (AMD EPYC).", "r²SCAN single point with band energies (18 atoms, 192 k-points, bands at 152 k-points): 16 s on 16 vCPUs (AMD EPYC).", "Together these used 18 vCPU-minutes."]}}